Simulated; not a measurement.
{"formula": "KCaAsI6", "space_group": "P312", "property": "spin–orbit splittings at the band edges", "method": {"name": "r²SCAN with spin–orbit coupling", "program": "dft", "known_error": "In our tests on 11 semiconductors with no atom heavier than tellurium, r²SCAN's split-off energies were typically 5% under the measured ones (in Carrier and Wei, arXiv:cond-mat/0403409), while its gaps are usually too narrow, and its spin splittings have had only one test against measurement (Sakano et al., arXiv:1205.3005)."}, "notes": ["The bands, and so the gap, were made self-consistent with spin–orbit coupling, with no atom moved.", "Coordinates of k are in the reciprocal axes of the conventional cell.", "The remaining notes are on the crystal's structure and ground state.", "The gap of a halide in r²SCAN+rVV10 is typically 25 to 35% too narrow, by our tests.", "With spin–orbit coupling a gap in r²SCAN+rVV10 is usually too narrow, so it needn't be nearer the real one than the gap without."], "values": {"r²SCAN_gap_without_the_coupling_eV": 2.7, "r²SCAN_gap_with_the_coupling_eV": 2.45, "valence_top_at": "near k = (0.21, 0.17, 0.33)", "conduction_bottom_at": "near k = (0.33, 0.33, 0.23)", "valence_spin_splitting_meV": 140, "conduction_spin_splitting_meV": 81}, "structure": {"cell": {"a": 7.717, "c": 7.342}, "sites": [["K", "1a", 0, 0, 0], ["Ca", "1d", "1/3", "2/3", 0.5], ["As", "1f", "2/3", "1/3", 0.5], ["I", "6l", 0.3772, 0.022, 0.7321]], "relaxed_in": "r²SCAN+rVV10", "starting_structure": "a calculated one from the Alexandria database"}, "ground_state": {"method": "r²SCAN+rVV10", "program": "dft", "energy_above_hull_meV_per_atom": 53, "magnetic_order": "none"}, "notes_on_the_results": {"notes": ["Without the coupling, neither edge is a threefold level that lies clear of the other bands, so no split-off energy is given.", "Spins at the valence edge: the band's two branches lie 136 meV apart. The edge is a valley away from the k-points at which time reversal makes them meet, so it has no linear coefficient. Of such points the band comes nearest to the edge at M, 53 meV lower, near which its branches part by 2αk, with α of 0.35 eV Å roughly along [0 1 0], 0.25 along [2 1 0], and 0.16 at right angles to both.", "Spins at the conduction edge: the band's two branches lie 81 meV apart, with their spins along [0 0 1]. The edge is a valley away from the k-points at which time reversal makes them meet, so it has no linear coefficient. Of such points the band comes nearest to the edge at A, 57 meV higher, near which its branches part by 2αk, with α of 0.51 eV Å along [0 0 1] and 0.20 across it."]}, "run_times": {"this_property": ["r²SCAN single point, 2 runs (9 atoms): 14 s (3×3×3 k-mesh) and 23 s (5×5×5 k-mesh) on 4 vCPUs (Intel Xeon).", "r²SCAN single point with band energies, 3 runs (9 atoms, 3×3×3 k-mesh): from 36 s (bands at 40 k-points) to 64 s (bands at 62 k-points) on 4 vCPUs (Intel Xeon), summing to 2.5 min.", "r²SCAN+SOC single point with band energies (9 atoms, 3×3×3 k-mesh, with a search for the band edges over many further k-points): 48 s on 16 vCPUs (Intel Xeon).", "Together these used 25 vCPU-minutes."]}}